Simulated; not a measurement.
{"formula": "RbCuPdF5", "space_group": "Imma", "property": "altermagnetism and spin splitting", "method": {"name": "r²SCAN+U (U = 3 eV on Cu)", "program": "dft", "known_error": "Its classing of a given order agreed with a second analysis for all 137 antiferromagnets in our tests, and r²SCAN overstated the largest splitting by 40% in the one metal that we set against photoemission (Yang et al., arXiv:2405.12575)."}, "notes": ["These values belong to the calculated collinear order, which may well not be the real one, and another order would have others.", "The remaining notes are on the crystal's structure and ground state.", "In our tests on five chlorides and bromides, the gap in r²SCAN with a U was up to 1.5 eV too narrow. We have tested no fluoride, whose gap may be several eV too narrow.", "r²SCAN+U can choose the wrong magnetic order, or give one to a crystal that really has none.", "Where Cu is beyond divalent, the gap and the moments can be false: r²SCAN with a U gave both to LaCuO₃, whose films are paramagnetic metals (Wang et al., arXiv:2504.07369, 2025)."], "caution": "Some of these results are doubtful; see the notes after them.", "values": {"is_altermagnet": true, "largest_spin_moment_within_a_sphere_μB": 0.81, "wave_type": "d", "mean_splitting_in_the_top_1_eV_of_filled_states_eV": 0.008, "mean_splitting_in_the_bottom_1_eV_of_empty_states_eV": 0.026, "largest_splitting_in_those_filled_states_eV": 0.087, "is_clearly_below_other_sorts_of_order": false, "best_other_order_less_best_altermagnet_meV_per_magnetic_atom": 0.0}, "structure": {"cell": {"a": 6.327, "b": 7.243, "c": 10.837}, "sites": [["Rb", "4e", 0, 0.25, 0.5829], ["Cu", "4a", 0, 0, 0], ["Pd", "4c", 0.25, 0.25, 0.25], ["F", "4e", 0, 0.25, 0.9416], ["F", "16j", 0.2457, 0.0587, 0.1205]], "relaxed_in": "r²SCAN+U (U = 3 eV on Cu)", "starting_structure": "a calculated one from the Materials Cloud three-dimensional crystals database, as copied in the data set Massive Atomic Diversity"}, "ground_state": {"method": "r²SCAN+U", "program": "dft", "energy_above_hull_meV_per_atom": 14, "magnetic_order": "antiferromagnetic"}, "notes_on_the_results": {"notes": ["In the calculated order, spins are opposed in all of the Cu–Cu pairs at 3.62 Å. The real crystal's pattern can be another.", "It is an altermagnet, of d-wave type. No translation or inversion takes one spin's atoms to the other's, but a twofold rotation does. So the two spins' bands are split, with a sign that changes across two surfaces through Γ. Of the orders that were searched, the best that isn't an altermagnet lies within 1 meV per Cu of it, which is too close to rank. That compares the best order of each sort on the structure and k-points of the search's rougher runs, and so leaves out what each gains by relaxing. The two oppose about the same shares of the near pairs of spins, so a list of orders by those shares may show them as one. An order that alternates from cell to cell is no altermagnet. For each of the 4 distinct ways to double the cell, the one that is most like this order was also run, with no atom moved from this order's own relaxed structure. The lowest of those, which alternates across the (101) planes, lies within 1 meV per Cu of it, which is too close to rank. The energy that is given for the best other order counts the lowest of the doubled cells too.", "The splittings leave out spin–orbit coupling, and are between each band and the same band of the other spin at its k-point. A mean splitting is over a mesh of 1,009 k-points that is skewed to keep off the planes where symmetry allows no splitting. The largest splitting found in the top 1 eV of the filled states is 0.087 eV, between −1.08 and −0.99 eV from the valence top, at the zone-boundary point k = (0, 0.5, 0.5). Bands are paired in order of energy, which understates a splitting where they cross. Here k is in the reciprocal axes of the conventional cell."]}, "run_times": {"this_property": ["r²SCAN+U single point with band energies (16 atoms, 144 k-points, bands at 504 k-points, spin-polarised): 51 s on 16 vCPUs (AMD EPYC).", "r²SCAN+U single point, 5 runs (spin-polarised): from 14 s (16 atoms, 128 k-points) to 53 s (32 atoms, 64 k-points) on 16 vCPUs (AMD EPYC), summing to 2.9 min.", "Together these used 59 vCPU-minutes."]}}